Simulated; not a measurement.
{"formula": "Sc2Zr3Co2", "space_group": "C2/m", "property": "relaxed structure and formation energy", "method": {"name": "r²SCAN", "program": "dft", "known_error": "On magnetic metals in our tests, it missed measured formation enthalpies by 0.08 eV per atom and volumes by 2% on average. Its competing phases and elements may have used any of our builds. Put on one zero, their energies agreed within 0.13 meV per atom in nine of ten, but about one magnetic run in fifty ended in another state."}, "notes": ["A learned potential took the relaxation's first steps, and DFT finished it. No distortion of lower symmetry was looked for, except any that an order of spins or orbitals brings, so the crystal may be unstable against one.", "The hull is built from a list of measured and predicted phases of these elements, in the same method. Most of those were relaxed by a learned potential and then loosely by DFT, which in a few left the potential's cell as it was.", "In our tests the cohesive energies of 22 transition metals missed by 0.4 eV per atom on average, and a compound carries its elements' errors in proportion.", "The states at the Fermi level are averaged over about 0.1 eV.", "A label such as Zr1 counts that element's sites, in the structure's order.", "The formation energy is relative to hcp Sc (ferromagnetic in r²SCAN, unlike the real metal; the moments lower that metal by about 40 meV per Sc atom), ω-Zr (lower in r²SCAN than its usual form) and ferromagnetic fcc Co (lower in r²SCAN than its usual form).", "Our list of phases has no other structure of this formula, so none was compared.", "r²SCAN puts the magnetic metals Cr, Fe and Co too low in energy beside many of their compounds, so one that has been made can seem unstable, most of all where that element is among its competing phases. In our tests, the formation energies of CoSb, Co₂P, Zr₂Co, HfCo₂, FeGe, FeSi and Cr₃Si lay about 0.1 to 0.2 eV per atom above measured ones, but those of Pt's alloys with Cr or Fe (CrPt₃, FePt, FePt₃ and Fe₃Pt) lay about as far below.", "r²SCAN can give a metal moments that are too large, or that the real one lacks, and can choose the wrong order."], "values": {"formation_energy_eV_per_atom": -0.142, "energy_above_hull_meV_per_atom": 61, "cohesive_energy_eV_per_atom": 5.08, "band_gap_eV": 0.0, "states_at_fermi_level_per_eV_per_atom": 0.76, "unenhanced_sommerfeld_coefficient_mJ_per_K2_per_mol_of_atoms": 1.79, "density_g_per_cm3": 5.77, "volume_Å3_per_atom": 19.8, "magnetic_order": "antiferromagnetic", "kind_of_order_is_decided_in_this_method": true, "net_moment_μB_per_formula_unit": 0.0, "dimensions_of_bonding": 3, "is_polar": false, "nearest_neighbours_Å": {"Zr–Co": 2.6, "Sc–Co": 2.69}, "neighbours": {"Sc": "2 Co at 2.69 Å (75° apart), 7 Zr at 3.27 to 3.49 Å and 4 Sc (2 at 3.28 and 2 at 3.36 Å) [2 more Co at 3.46 to 3.55 Å]", "Zr1": "4 Co at 2.65 Å, 6 Sc (4 at 3.27 and 2 at 3.49 Å) and 4 Zr (2 at 3.28 and 2 at 3.29 Å)", "Zr2": "3 Co (2 at 2.60 and 1 at 2.74 Å), 6 Zr at 3.19 to 3.29 Å and 4 Sc (2 at 3.32 and 2 at 3.35 Å)", "Co": "5 Zr (2 at 2.60, 2 at 2.65 and 1 at 2.74 Å) and 2 Sc at 2.69 Å"}, "shortest_distances_of_other_pairs_Å": {"Co–Co": 3.28}, "lowest_mixture_of_other_formulas": [{"formula": "ScZrCo2", "space_group": "Fm-3m", "share_of_atoms": 0.571, "formation_energy_eV_per_atom": -0.344, "structure_is_from": "the Materials Project"}, {"formula": "ScZr8", "space_group": "P6/mmm", "share_of_atoms": 0.321, "formation_energy_eV_per_atom": -0.02, "structure_is_by_analogy": true}, {"formula": "Sc", "share_of_atoms": 0.107}], "energy_above_that_mixture_meV_per_atom": 61}, "structure": {"cell": {"a": 11.267, "b": 3.284, "c": 8.291, "beta": 115.37}, "sites": [["Sc", "4i", 0.3426, 0, 0.1893], ["Zr", "2a", 0, 0, 0], ["Zr", "4i", 0.1163, 0, 0.4383], ["Co", "4i", 0.3289, 0, 0.7639]], "relaxed_in": "r²SCAN", "before_relaxation": {"source": "a calculated one from the Alexandria database", "space_group": "C2/m", "cell": {"a": 11.061, "b": 3.346, "c": 8.122, "beta": 113.66}, "sites": [["Sc", "4i", 0.3422, 0, 0.1926], ["Zr", "2a", 0, 0, 0], ["Zr", "4i", 0.1173, 0, 0.4381], ["Co", "4i", 0.3372, 0, 0.7693]]}}, "notes_on_the_results": {"notes": ["The relaxed crystal is itself among the listed phases, one from Alexandria."]}, "run_times": {"relaxation_and_ground_state": ["The learned potential PET-OMat, first guess at the structure, which DFT may not use (7 atoms): 11 s on 4 vCPUs (AMD EPYC).", "r²SCAN single point, 6 runs (7 atoms): from 12 s (288 k-points, light settings) to 61 s (288 k-points, spin-polarised, light settings) on 4 vCPUs, summing to 3.0 min.", "r²SCAN single point, 16 runs (spin-polarised): from 10 s (7 atoms, 336 k-points, light settings) to 84 s (7 atoms, 735 k-points) on 16 vCPUs, summing to 9.3 min.", "r²SCAN relaxation, 3 runs (spin-polarised): from 29 s (14 atoms, 144 k-points, 5 steps) to 51 s (14 atoms, 144 k-points, 6 steps) on 16 vCPUs (AMD EPYC), summing to 1.9 min.", "r²SCAN single point with band energies (14 atoms, 450 k-points, bands at 261 k-points, spin-polarised): 1.7 min on 16 vCPUs (AMD EPYC).", "Together these used 3.6 vCPU-hours."]}}